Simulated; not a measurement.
{"formula": "BiP3O9", "space_group": "P2_1/c", "property": "Bader charges", "method": {"name": "r²SCAN, with Bader's analysis of the density", "program": "our DFT code", "known_error": "In our tests on over 100 crystals, our DFT code's and VASP's mean charges of an element differed by 0.01 e in the median, and by about 0.3 e at most, in perchlorates, where our DFT code's match a calculation with all the electrons."}, "notes": ["Sites are numbered by element in the order of the structure's list, and are given only where an element's atoms differ by 0.05 e or more.", "A Bader charge is not an oxidation state: in a salt it's usually smaller, and in an alloy it also counts how the atoms share the space.", "Our own script averages the atoms' charges, and gives any maximum of the density on a bond between two like atoms of a non-metal or metalloid to those atoms.", "The values leave out spin–orbit coupling.", "The remaining notes are on the crystal's structure and ground state.", "With spin–orbit coupling a gap in r²SCAN is usually too narrow, so it needn't be nearer the real one than the gap without."], "caution": "The crystal's structure or ground state is in some doubt; see the notes after the results.", "structure": {"cell": {"a": 7.19, "b": 6.946, "c": 13.769, "beta": 93.43}, "sites": [["Bi", "4e", 0.242, 0.1366, 0.0677], ["P", "4e", 0.234, 0.6859, 0.3637], ["P", "4e", 0.2939, 0.1023, 0.3235], ["P", "4e", 0.2943, 0.6079, 0.1588], ["O", "4e", 0.0869, 0.6113, 0.4273], ["O", "4e", 0.189, 0.5946, 0.8428], ["O", "4e", 0.1978, 0.5866, 0.2602], ["O", "4e", 0.207, 0.0343, 0.5886], ["O", "4e", 0.2162, 0.1786, 0.228], ["O", "4e", 0.2838, 0.2312, 0.4083], ["O", "4e", 0.2981, 0.6863, 0.6307], ["O", "4e", 0.4299, 0.6596, 0.4032], ["O", "4e", 0.4991, 0.5302, 0.1898]], "relaxed_in": "r²SCAN", "starting_structure": "a measured one from the Crystallography Open Database"}, "values": {"mean_charges_e": {"Bi": 2.26, "P": 3.89, "O": -1.55}, "charges_of_unlike_sites_e": {"O1": -1.51, "O2": -1.61, "O3": -1.6, "O4": -1.5, "O5": -1.51, "O6": -1.53, "O7": -1.54, "O8": -1.53, "O9": -1.62}, "mean_basin_volumes_Å3": {"Bi": 17.1, "P": 2.9, "O": 16.1}}, "ground_state": {"method": "r²SCAN", "program": "our DFT code", "energy_above_hull_meV_per_atom": 0, "magnetic_order": "none"}, "notes_on_the_results": {"notes": ["The remaining notes are on the crystal's structure and ground state.", "The ground state's band edges weren't searched for again with spin–orbit coupling, so its gap with that may be too wide.", "Without spin–orbit coupling, a wide gap in r²SCAN of an oxide of Bi is typically within about 10% of the measured edge of absorption."]}, "run_times": {"this_property": ["Our DFT code, r²SCAN single point with Bader charges (52 atoms, 64 k-points): 41 s on 16 vCPUs (AMD EPYC)."]}}